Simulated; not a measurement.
{"formula": "Mg12Ga6Sn", "space_group": "R-3", "property": "relaxed structure and formation energy", "method": {"name": "r²SCAN", "program": "dft", "known_error": "On alloys and other crystals with few anions or none in our tests, it missed measured formation enthalpies by 0.05 eV per atom and volumes by 1.5% on average. Its competing phases and elements may have used any of our builds. Put on one zero, their energies agreed within 0.13 meV per atom in nine of ten, but about one magnetic run in fifty ended in another state."}, "notes": ["A learned potential took the relaxation's first steps, and DFT finished it. No distortion of lower symmetry was looked for, except any that an order of spins or orbitals brings, so the crystal may be unstable against one.", "The values with spin–orbit coupling rest on a further run, with no atom moved. All the others leave it out.", "The hull is built from a list of measured and predicted phases of these elements, in the same method. Most of those were relaxed by a learned potential and then loosely by DFT, which in a few left the potential's cell as it was.", "The states at the Fermi level are averaged over about 0.1 eV.", "A label such as Mg1 counts that element's sites, in the structure's order.", "The formation energy is relative to hcp Mg, α-Ga and grey Sn.", "Our list of phases has no other structure of this formula, so none was compared.", "r²SCAN puts grey tin, the reference for Sn, about 0.1 eV per atom too far below white tin, the metal (against the real difference in Mehl et al., arXiv:2010.07168). So a metal's formation energy can be about 0.1 eV too high for each Sn atom, as our fit to measured intermetallics also finds, with a wide scatter. That changes its energy above the hull only where elemental Sn is a competing phase."], "values": {"formation_energy_eV_per_atom": -0.082, "energy_above_hull_meV_per_atom": 93, "cohesive_energy_eV_per_atom": 2.23, "band_gap_eV": 0.0, "states_at_fermi_level_per_eV_per_atom": 0.35, "unenhanced_sommerfeld_coefficient_mJ_per_K2_per_mol_of_atoms": 0.82, "density_g_per_cm3": 3.61, "volume_Å3_per_atom": 20.06, "magnetic_order": "none", "formation_energy_with_spin_orbit_eV_per_atom": -0.081, "band_gap_with_spin_orbit_eV": 0.0, "states_at_fermi_level_with_spin_orbit_per_eV_per_atom": 0.35, "dimensions_of_bonding": 3, "is_polar": false, "nearest_neighbours_Å": {"Mg–Ga": 2.88, "Mg–Sn": 3.13}, "neighbours": {"Mg1": "4 Ga at 2.91 to 3.12 Å, 7 Mg at 2.98 to 3.28 Å and 1 Sn at 3.13 Å [cuboctahedron]", "Mg2": "5 Ga at 2.88 to 3.15 Å, 6 Mg at 2.98 to 3.28 Å and 1 Sn at 3.13 Å [cuboctahedron]", "Ga": "9 Mg at 2.88 to 3.15 Å and 3 Ga (2 at 3.03 and 1 at 3.30 Å) [cuboctahedron]", "Sn": "12 Mg at 3.13 Å [cuboctahedron]"}, "lowest_mixture_of_other_formulas": [{"formula": "Mg2Ga", "space_group": "P-62c", "share_of_atoms": 0.632, "formation_energy_eV_per_atom": -0.154, "structure_is_from": "the Materials Project"}, {"formula": "MgGa", "space_group": "Cmcm", "share_of_atoms": 0.21, "formation_energy_eV_per_atom": -0.173, "structure_is_by_analogy": true}, {"formula": "Mg2Sn", "space_group": "Fm-3m", "share_of_atoms": 0.158, "formation_energy_eV_per_atom": -0.26, "structure_is_from": "the Materials Project"}], "energy_above_that_mixture_meV_per_atom": 93}, "structure": {"cell": {"a": 13.224, "c": 7.549}, "sites": [["Mg", "18f", 0.0031, 0.1384, 0.661], ["Mg", "18f", 0.0626, 0.5643, 0.6713], ["Ga", "18f", 0.0233, 0.274, 0.3332], ["Sn", "3a", 0, 0, 0]], "relaxed_in": "r²SCAN", "before_relaxation": {"source": "a calculated one from the Alexandria database", "space_group": "R-3", "cell": {"a": 13.355, "c": 7.611}, "sites": [["Mg", "18f", 0.0061, 0.1392, 0.6615], ["Mg", "18f", 0.0632, 0.5629, 0.6716], ["Ga", "18f", 0.026, 0.2754, 0.3322], ["Sn", "3a", 0, 0, 0]]}}, "notes_on_the_results": {"notes": ["No moments survive from a start with parallel spins."]}, "run_times": {"relaxation_and_ground_state": ["The learned potential PET-MAD, first guess at the structure, which DFT may not use (19 atoms): 14 s on 4 vCPUs (AMD EPYC).", "r²SCAN single point (19 atoms, 3×3×3 k-mesh, spin-polarised): 24 s on 4 vCPUs (Intel Xeon).", "r²SCAN single point, 3 runs (19 atoms): from 6 s (112 k-points, light settings) to 11 s (112 k-points, spin-polarised, light settings) on 16 vCPUs, summing to 26 s.", "r²SCAN relaxation, 2 runs (19 atoms, 4 steps): 15 s (256 k-points) and 17 s (5×5×5 k-mesh) on 16 vCPUs.", "r²SCAN single point with band energies (19 atoms, 135 k-points, bands at 112 k-points): 12 s on 16 vCPUs (AMD EPYC).", "r²SCAN single point with density of states (19 atoms, 4×4×4 k-mesh, 8×8×8 k-mesh for the density of states): 10 s on 16 vCPUs (AMD EPYC).", "r²SCAN+SOC single point with density of states (19 atoms, 4×4×4 k-mesh, 8×8×8 k-mesh for the density of states): 58 s on 16 vCPUs (Intel Xeon).", "Together these used 39 vCPU-minutes."]}}